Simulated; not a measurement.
{"material": "amorphous Si₀.₈Nb₀.₂O₂.₁ on SiGe₃", "family": "amorphous insulators on silicon, germanium and other cubic channels", "design": {"channel": "SiGe3", "host": "Si", "guest": "Nb", "share": 0.2, "nitrogen": 0}, "what": "one periodic stack of amorphous Si₀.₈Nb₀.₂O₂.₁ and SiGe₃(001), with two interfaces", "formula": "Nb8Ge64O100Si56", "method": "A stack is periodic, with two abrupt interfaces on SiGe₃(001), and has no native oxide, interlayer, hydrogen or fixed charge. The insulator has just enough extra anions to take the electrons of the faces' cut bonds. The channel is an unstrained, ordered cell of eight atoms, and not a random alloy. The insulator was melted and quenched between the faces by the learned potential PET-MAD, with every mass set to 25 u, under restraints that keep the channel whole, its back bonds free of anions, the anions apart and the film unpolarised. Then r²SCAN relaxed it for up to about eight steps at one k-point, with the channel's inner planes held, and lined up the two sides by the potentials at their atoms. The insulator's edges are medians over 6 cells of the glass alone, which PET-MAD quenched and r²SCAN relaxed. They are from PBE0 with 1/ε∞ of exact exchange, in one snapshot of PET-MAD's zero-point and 300 K vibrations. The channel's edges are HSE06's at r²SCAN's lattice, with the valence edge raised as spin–orbit coupling raises r²SCAN's. The code is our DFT code, but for the channel's lattice and spin–orbit shift and the glass's ε∞, which are VASP's.", "check_against_measurements": {"summary": "This method failed its check, against internal photoemission from one group on 12 channels and photoemission from seven groups on silicon. Between channels, a change in the insulator's conduction edge over the channel's valence edge was 0.68 eV off (root mean square), where 0.5 was allowed and predicting no change gives 0.70. A change of insulator was 0.69 eV off for electrons, against 0.64, and 0.87 for holes, against 0.92. Without silica, both were about twice as far off as predicting no change. Against internal photoemission, the conduction edges of insulators other than silica lay 0.5 eV too low on silicon, on average, and 0.5 eV too high on germanium. Barriers for holes were 0.7 eV too high on average, and Al₂O₃'s and HfO₂'s on silicon 0.9 to 2.3 eV too high. Nine of the alloy channels weren't compared, SiGe among them. The channel's gap, which the barrier for electrons subtracts, is unchecked, as are the density, the permittivity and the bonds.", "properties": {}}, "caveats": ["The potential feels no long-range field, and it sets where the ions near the interface end up, and so the interface's dipole. Melting eight pairs again in r²SCAN moved their mean barriers by up to 0.7 eV, and the standard errors leave that out.", "A stack has a gap if r²SCAN gives it over 0.3 eV at its one k-point. The others are averaged in, and the mean is unsound if they are the majority.", "By our own rule, a cell is partly crystallised if its cations' strongest Bragg peak is over half a perfect crystal's. Glassy ones have 0.15 to 0.4 of it, and some lie between.", "The hybrid's gaps of these glasses can miss those of real films by about 2 eV either way. Silica's is 9.9 eV against a measured 8.9 (Afanas'ev and Stesmans, 2000)."], "this_stack": {"electron_barrier_ev": 2.875, "hole_barrier_ev": 3.827, "r2scan_gap_at_one_k_point_ev": 0.292}, "mean_of_all_stacks": {"electron_barrier_ev": 2.147, "hole_barrier_ev": 4.56, "percent_with_a_gap": 80.0}, "partly_crystallised": false, "strongest_bragg_peak_of_the_cations": 0.257, "mean_atom_of_the_channel_faces": {"bonds_to_insulator_anions": 2.062, "bonds_to_insulator_cations": 0.062, "bonds_along_the_face": 0.0, "share_with_under_four_bonds": 0.062}, "largest_force_left_ev_angstrom": 0.173, "quench_ps": 13.8, "structure_from_learned_potential": {"lattice_angstrom": [[11.229, 0.0, 0.0], [0.0, 11.229, 0.0], [0.0, 0.0, 31.788]], "sites_fractional": [["Ge", 0.0432, 0.0157, 0.4472], ["Ge", 0.2518, 0.2788, 0.423], ["Ge", 0.9713, 0.4437, 0.4461], ["Ge", 0.3024, 0.7695, 0.4366], ["Ge", 0.4749, 0.0177, 0.449], ["Ge", 0.7142, 0.2182, 0.4514], ["Ge", 0.529, 0.5224, 0.4333], ["Ge", 0.733, 0.7372, 0.4399], ["Ge", 0.3778, 0.1252, 0.3918], ["Ge", 0.3904, 0.6297, 0.3874], ["Ge", 0.8816, 0.1281, 0.405], ["Ge", 0.886, 0.6179, 0.402], ["Si", 0.1012, 0.3859, 0.3879], ["Si", 0.1403, 0.8753, 0.3995], ["Si", 0.6375, 0.3682, 0.3984], ["Si", 0.6227, 0.8912, 0.4006], ["Si", 0.2494, 0.9988, 0.3527], ["Si", 0.2481, 0.5023, 0.3519], ["Si", 0.755, 0.0019, 0.3574], ["Si", 0.756, 0.4996, 0.3555], ["Ge", 0.9901, 0.2444, 0.3515], ["Ge", 0.0042, 0.7523, 0.3564], ["Ge", 0.5075, 0.2558, 0.3527], ["Ge", 0.5163, 0.7661, 0.3511], ["Ge", 0.1264, 0.1236, 0.3091], ["Ge", 0.3736, 0.3764, 0.3091], ["Ge", 0.1264, 0.6236, 0.3091], ["Ge", 0.3736, 0.8764, 0.3091], ["Ge", 0.6264, 0.1236, 0.3091], ["Ge", 0.8736, 0.3764, 0.3091], ["Ge", 0.6264, 0.6236, 0.3091], ["Ge", 0.8736, 0.8764, 0.3091], ["Ge", 0.0014, 0.9986, 0.2639], ["Ge", 0.2486, 0.2514, 0.2639], ["Ge", 0.0014, 0.4986, 0.2639], ["Ge", 0.2486, 0.7514, 0.2639], ["Ge", 0.5014, 0.9986, 0.2639], ["Ge", 0.7486, 0.2514, 0.2639], ["Ge", 0.5014, 0.4986, 0.2639], ["Ge", 0.7486, 0.7514, 0.2639], ["Ge", 0.3736, 0.1236, 0.2198], ["Ge", 0.3736, 0.6236, 0.2198], ["Ge", 0.8736, 0.1236, 0.2198], ["Ge", 0.8736, 0.6236, 0.2198], ["Si", 0.1264, 0.3764, 0.2198], ["Si", 0.1264, 0.8764, 0.2198], ["Si", 0.6264, 0.3764, 0.2198], ["Si", 0.6264, 0.8764, 0.2198], ["Si", 0.2486, 0.9986, 0.1766], ["Si", 0.2486, 0.4986, 0.1766], ["Si", 0.7486, 0.9986, 0.1766], ["Si", 0.7486, 0.4986, 0.1766], ["Ge", 0.0014, 0.2514, 0.1766], ["Ge", 0.0014, 0.7514, 0.1766], ["Ge", 0.5014, 0.2514, 0.1766], ["Ge", 0.5014, 0.7514, 0.1766], ["Ge", 0.1264, 0.1236, 0.1325], ["Ge", 0.3736, 0.3764, 0.1325], ["Ge", 0.1264, 0.6236, 0.1325], ["Ge", 0.3736, 0.8764, 0.1325], ["Ge", 0.6264, 0.1236, 0.1325], ["Ge", 0.8736, 0.3764, 0.1325], ["Ge", 0.6264, 0.6236, 0.1325], ["Ge", 0.8736, 0.8764, 0.1325], ["Ge", 0.994, 0.0064, 0.0883], ["Ge", 0.2413, 0.2564, 0.0897], ["Ge", 0.9892, 0.5143, 0.0868], ["Ge", 0.2517, 0.7456, 0.0888], ["Ge", 0.4931, 0.0082, 0.0869], ["Ge", 0.7475, 0.2534, 0.0852], ["Ge", 0.5072, 0.5017, 0.0855], ["Ge", 0.7468, 0.7531, 0.0848], ["Ge", 0.3517, 0.1259, 0.0446], ["Ge", 0.3897, 0.6379, 0.0431], ["Ge", 0.8789, 0.1344, 0.0402], ["Ge", 0.8466, 0.609, 0.0353], ["Si", 0.1249, 0.3902, 0.0498], ["Si", 0.111, 0.8649, 0.0521], ["Si", 0.6293, 0.379, 0.0382], ["Si", 0.6241, 0.8921, 0.0448], ["Si", 0.244, 0.9659, 0.011], ["Si", 0.2736, 0.4907, 0.0105], ["Si", 0.7629, 0.991, 0.0004], ["Si", 0.7496, 0.405, 0.9755], ["Ge", 0.0047, 0.2812, 0.0002], ["Ge", 0.9699, 0.7755, 0.001], ["Ge", 0.4645, 0.2696, 0.002], ["Ge", 0.5028, 0.7808, 0.9961], ["O", 0.8063, 0.3329, 0.6643], ["Nb", 0.6607, 0.6656, 0.7358], ["O", 0.9352, 0.5718, 0.8434], ["O", 0.3572, 0.0098, 0.9115], ["Si", 0.0813, 0.7127, 0.5574], ["Si", 0.6611, 0.6308, 0.929], ["Si", 0.4367, 0.4028, 0.6366], ["O", 0.0668, 0.5695, 0.5602], ["O", 0.3879, 0.5756, 0.8309], ["Si", 0.2194, 0.2562, 0.591], ["O", 0.8914, 0.3885, 0.9826], ["Si", 0.1278, 0.8929, 0.9325], ["O", 0.528, 0.7478, 0.6118], ["O", 0.6243, 0.9308, 0.6491], ["O", 0.768, 0.7686, 0.6133], ["O", 0.314, 0.4274, 0.4281], ["Nb", 0.3782, 0.7826, 0.5783], ["O", 0.0723, 0.1972, 0.9033], ["O", 0.1026, 0.9638, 0.8897], ["Si", 0.2969, 0.4858, 0.8062], ["O", 0.5543, 0.6106, 0.8944], ["Si", 0.3308, 0.9098, 0.7824], ["O", 0.9699, 0.4422, 0.6208], ["O", 0.3953, 0.9304, 0.5685], ["O", 0.5253, 0.5704, 0.739], ["Si", 0.2639, 0.1431, 0.5034], ["Si", 0.7599, 0.3621, 0.5431], ["Si", 0.0148, 0.4417, 0.5729], ["O", 0.6426, 0.0128, 0.8074], ["O", 0.0165, 0.8022, 0.945], ["O", 0.7299, 0.295, 0.5869], ["O", 0.3594, 0.8859, 0.0069], ["Si", 0.9343, 0.5425, 0.7448], ["O", 0.3884, 0.4675, 0.6795], ["Si", 0.0158, 0.4629, 0.8257], ["O", 0.1003, 0.4796, 0.4792], ["O", 0.781, 0.7795, 0.4905], ["O", 0.4857, 0.19, 0.9511], ["O", 0.898, 0.4093, 0.5439], ["Si", 0.63, 0.0419, 0.6828], ["O", 0.9022, 0.9477, 0.6366], ["O", 0.3317, 0.3173, 0.6168], ["O", 0.9721, 0.4408, 0.7775], ["O", 0.4677, 0.5005, 0.5999], ["Si", 0.9629, 0.216, 0.8706], ["O", 0.3629, 0.6947, 0.7027], ["O", 0.209, 0.1634, 0.8236], ["O", 0.3647, 0.3927, 0.9898], ["Si", 0.9034, 0.9911, 0.6853], ["Nb", 0.6861, 0.1637, 0.9137], ["O", 0.0627, 0.9407, 0.7853], ["O", 0.2656, 0.1729, 0.5527], ["O", 0.3345, 0.9268, 0.6799], ["O", 0.1959, 0.5669, 0.9763], ["O", 0.1456, 0.7901, 0.6903], ["Si", 0.6929, 0.2805, 0.6366], ["Nb", 0.1175, 0.0183, 0.833], ["O", 0.1503, 0.0666, 0.4849], ["Si", 0.8856, 0.8467, 0.6016], ["O", 0.2458, 0.2753, 0.4801], ["Si", 0.368, 0.1494, 0.9234], ["O", 0.8571, 0.885, 0.9954], ["O", 0.256, 0.1923, 0.9527], ["O", 0.6598, 0.7175, 0.6818], ["O", 0.0085, 0.7576, 0.5151], ["Nb", 0.4981, 0.5239, 0.5422], ["O", 0.453, 0.1408, 0.8178], ["O", 0.4054, 0.8698, 0.459], ["O", 0.9753, 0.1181, 0.8345], ["O", 0.5959, 0.9609, 0.7271], ["O", 0.3605, 0.2339, 0.8827], ["O", 0.5786, 0.0454, 0.8869], ["O", 0.466, 0.4745, 0.482], ["O", 0.152, 0.9869, 0.9709], ["O", 0.9374, 0.8771, 0.7162], ["O", 0.2893, 0.7508, 0.6286], ["O", 0.9292, 0.9523, 0.4772], ["O", 0.3376, 0.0265, 0.7524], ["O", 0.632, 0.6241, 0.4554], ["O", 0.0235, 0.0725, 0.6886], ["O", 0.6903, 0.2873, 0.954], ["O", 0.1713, 0.3986, 0.9223], ["Si", 0.2858, 0.7927, 0.676], ["O", 0.7236, 0.5032, 0.9402], ["O", 0.1438, 0.1705, 0.6221], ["Si", 0.3895, 0.561, 0.7182], ["O", 0.2477, 0.1505, 0.6934], ["O", 0.6132, 0.1002, 0.4612], ["O", 0.3448, 0.3508, 0.8111], ["O", 0.0852, 0.6111, 0.9051], ["O", 0.6725, 0.7894, 0.774], ["O", 0.1241, 0.3478, 0.5696], ["O", 0.2713, 0.9425, 0.8271], ["Nb", 0.0735, 0.8124, 0.7431], ["O", 0.7792, 0.0449, 0.7002], ["Si", 0.378, 0.8651, 0.9136], ["O", 0.4876, 0.8361, 0.9441], ["O", 0.3244, 0.5748, 0.9081], ["Si", 0.1383, 0.268, 0.9399], ["O", 0.9758, 0.3494, 0.8531], ["O", 0.6195, 0.6779, 0.9747], ["O", 0.7168, 0.0427, 0.9561], ["Si", 0.3575, 0.0557, 0.7024], ["O", 0.9482, 0.4987, 0.6976], ["O", 0.2475, 0.8145, 0.9286], ["Nb", 0.9375, 0.6897, 0.887], ["O", 0.3903, 0.0881, 0.49], ["O", 0.846, 0.1869, 0.899], ["O", 0.4045, 0.78, 0.8729], ["O", 0.8628, 0.9043, 0.5552], ["O", 0.7475, 0.2769, 0.5016], ["O", 0.9603, 0.8113, 0.8557], ["O", 0.4734, 0.6801, 0.5356], ["Si", 0.8959, 0.8471, 0.51], ["Si", 0.9415, 0.3855, 0.6659], ["Si", 0.1171, 0.1711, 0.6723], ["Si", 0.6408, 0.796, 0.6361], ["O", 0.0111, 0.6615, 0.7559], ["O", 0.4654, 0.8619, 0.7878], ["O", 0.2391, 0.811, 0.7633], ["O", 0.1595, 0.4905, 0.8241], ["O", 0.7749, 0.7011, 0.9077], ["O", 0.0066, 0.7678, 0.5972], ["O", 0.7924, 0.5755, 0.7497], ["O", 0.0478, 0.2971, 0.6813], ["O", 0.325, 0.4694, 0.5386], ["O", 0.274, 0.6506, 0.4733], ["Si", 0.1942, 0.5416, 0.9256], ["O", 0.2185, 0.7489, 0.5522], ["O", 0.661, 0.4695, 0.5389], ["O", 0.6668, 0.1464, 0.6471], ["O", 0.4858, 0.1052, 0.688], ["O", 0.5687, 0.352, 0.6466], ["Nb", 0.2656, 0.4872, 0.4848], ["Si", 0.3392, 0.2206, 0.8322], ["Si", 0.5939, 0.916, 0.7738], ["O", 0.6524, 0.2226, 0.8557], ["Si", 0.4203, 0.6359, 0.8763], ["Si", 0.5788, 0.1051, 0.8395], ["O", 0.3024, 0.52, 0.7563]]}, "structure_after_r2scan": {"lattice_angstrom": [[11.229, 0.0, 0.0], [0.0, 11.229, 0.0], [0.0, 0.0, 31.788]], "sites_fractional": [["Ge", 0.0333, 0.0067, 0.4475], ["Ge", 0.2375, 0.2837, 0.4256], ["Ge", 0.9685, 0.4454, 0.45], ["Ge", 0.3079, 0.7726, 0.4334], ["Ge", 0.4515, 0.0336, 0.4505], ["Ge", 0.7062, 0.2045, 0.4499], ["Ge", 0.525, 0.518, 0.4332], ["Ge", 0.7345, 0.7276, 0.44], ["Ge", 0.3642, 0.1331, 0.3914], ["Ge", 0.389, 0.6248, 0.3868], ["Ge", 0.8808, 0.1252, 0.4057], ["Ge", 0.8883, 0.6115, 0.4003], ["Si", 0.0927, 0.3927, 0.3881], ["Si", 0.1376, 0.8737, 0.4003], ["Si", 0.6325, 0.3631, 0.3997], ["Si", 0.6408, 0.8727, 0.395], ["Si", 0.2456, 0.9963, 0.3528], ["Si", 0.2458, 0.4994, 0.3516], ["Si", 0.7582, 0.0037, 0.3558], ["Si", 0.7532, 0.4954, 0.3557], ["Ge", 0.9899, 0.2446, 0.352], ["Ge", 0.0035, 0.7501, 0.3559], ["Ge", 0.5049, 0.2545, 0.3527], ["Ge", 0.5131, 0.7618, 0.3502], ["Ge", 0.1264, 0.1236, 0.3091], ["Ge", 0.3736, 0.3764, 0.3091], ["Ge", 0.1264, 0.6236, 0.3091], ["Ge", 0.3736, 0.8764, 0.3091], ["Ge", 0.6264, 0.1236, 0.3091], ["Ge", 0.8736, 0.3764, 0.3091], ["Ge", 0.6264, 0.6236, 0.3091], ["Ge", 0.8736, 0.8764, 0.3091], ["Ge", 0.0014, 0.9986, 0.2639], ["Ge", 0.2486, 0.2514, 0.2639], ["Ge", 0.0014, 0.4986, 0.2639], ["Ge", 0.2486, 0.7514, 0.2639], ["Ge", 0.5014, 0.9986, 0.2639], ["Ge", 0.7486, 0.2514, 0.2639], ["Ge", 0.5014, 0.4986, 0.2639], ["Ge", 0.7486, 0.7514, 0.2639], ["Ge", 0.3736, 0.1236, 0.2198], ["Ge", 0.3736, 0.6236, 0.2198], ["Ge", 0.8736, 0.1236, 0.2198], ["Ge", 0.8736, 0.6236, 0.2198], ["Si", 0.1264, 0.3764, 0.2198], ["Si", 0.1264, 0.8764, 0.2198], ["Si", 0.6264, 0.3764, 0.2198], ["Si", 0.6264, 0.8764, 0.2198], ["Si", 0.2486, 0.9986, 0.1766], ["Si", 0.2486, 0.4986, 0.1766], ["Si", 0.7486, 0.9986, 0.1766], ["Si", 0.7486, 0.4986, 0.1766], ["Ge", 0.0014, 0.2514, 0.1766], ["Ge", 0.0014, 0.7514, 0.1766], ["Ge", 0.5014, 0.2514, 0.1766], ["Ge", 0.5014, 0.7514, 0.1766], ["Ge", 0.1264, 0.1236, 0.1325], ["Ge", 0.3736, 0.3764, 0.1325], ["Ge", 0.1264, 0.6236, 0.1325], ["Ge", 0.3736, 0.8764, 0.1325], ["Ge", 0.6264, 0.1236, 0.1325], ["Ge", 0.8736, 0.3764, 0.1325], ["Ge", 0.6264, 0.6236, 0.1325], ["Ge", 0.8736, 0.8764, 0.1325], ["Ge", 0.9927, 0.0051, 0.0885], ["Ge", 0.2442, 0.2526, 0.0901], ["Ge", 0.9945, 0.5064, 0.0878], ["Ge", 0.2535, 0.7416, 0.0891], ["Ge", 0.4937, 0.0056, 0.0869], ["Ge", 0.7473, 0.2513, 0.0855], ["Ge", 0.5063, 0.5002, 0.0861], ["Ge", 0.743, 0.754, 0.0856], ["Ge", 0.3513, 0.1205, 0.044], ["Ge", 0.3875, 0.6321, 0.0422], ["Ge", 0.8773, 0.1314, 0.0396], ["Ge", 0.8631, 0.6185, 0.0404], ["Si", 0.1263, 0.3831, 0.0501], ["Si", 0.1134, 0.8628, 0.0541], ["Si", 0.6255, 0.3742, 0.0393], ["Si", 0.6214, 0.8873, 0.0439], ["Si", 0.2454, 0.9584, 0.0113], ["Si", 0.2714, 0.4837, 0.0105], ["Si", 0.7632, 0.9847, 0.0011], ["Si", 0.7445, 0.391, 0.9768], ["Ge", 0.002, 0.279, 0.001], ["Ge", 0.9751, 0.7754, 0.0019], ["Ge", 0.4627, 0.2646, 0.002], ["Ge", 0.5033, 0.7714, 0.9958], ["O", 0.7844, 0.3116, 0.6658], ["Nb", 0.6481, 0.6429, 0.7372], ["O", 0.9314, 0.5581, 0.8433], ["O", 0.3534, 0.9977, 0.9129], ["Si", 0.059, 0.6897, 0.5583], ["Si", 0.6577, 0.6158, 0.9292], ["Si", 0.419, 0.3866, 0.6381], ["O", 0.0218, 0.5506, 0.5589], ["O", 0.3812, 0.556, 0.8321], ["Si", 0.2002, 0.2438, 0.593], ["O", 0.8872, 0.3877, 0.9857], ["Si", 0.1273, 0.8825, 0.9331], ["O", 0.5058, 0.726, 0.617], ["O", 0.6074, 0.9094, 0.6511], ["O", 0.7462, 0.7504, 0.6116], ["O", 0.3072, 0.427, 0.4322], ["Nb", 0.3575, 0.754, 0.582], ["O", 0.0621, 0.1851, 0.9055], ["O", 0.0964, 0.9552, 0.8917], ["Si", 0.2895, 0.4662, 0.8075], ["O", 0.5504, 0.5964, 0.8946], ["Si", 0.3119, 0.8883, 0.7833], ["O", 0.9473, 0.4184, 0.6222], ["O", 0.362, 0.9025, 0.5723], ["O", 0.5111, 0.5504, 0.7391], ["Si", 0.2473, 0.1366, 0.5053], ["Si", 0.7404, 0.3339, 0.5441], ["Si", 0.9904, 0.4193, 0.5743], ["O", 0.6278, 0.9878, 0.8096], ["O", 0.0171, 0.7908, 0.9464], ["O", 0.7049, 0.272, 0.5882], ["O", 0.3601, 0.8778, 0.0063], ["Si", 0.9187, 0.5206, 0.7465], ["O", 0.3695, 0.4528, 0.6802], ["Si", 0.0095, 0.4457, 0.8263], ["O", 0.1016, 0.4949, 0.4783], ["O", 0.7749, 0.7715, 0.4907], ["O", 0.4811, 0.1814, 0.9504], ["O", 0.881, 0.3705, 0.545], ["Si", 0.6107, 0.0214, 0.6843], ["O", 0.8798, 0.9252, 0.6386], ["O", 0.3132, 0.3029, 0.6184], ["O", 0.9649, 0.4202, 0.7785], ["O", 0.4553, 0.4823, 0.6014], ["Si", 0.9532, 0.2024, 0.8726], ["O", 0.3451, 0.6783, 0.7056], ["O", 0.1978, 0.1442, 0.825], ["O", 0.3624, 0.3864, 0.9894], ["Si", 0.8834, 0.9708, 0.687], ["Nb", 0.6755, 0.1491, 0.9153], ["O", 0.0476, 0.9272, 0.7849], ["O", 0.2443, 0.1602, 0.5547], ["O", 0.3134, 0.9065, 0.6805], ["O", 0.1906, 0.5571, 0.9765], ["O", 0.1244, 0.7717, 0.6919], ["Si", 0.6712, 0.2593, 0.6381], ["Nb", 0.1028, 0.0004, 0.8334], ["O", 0.1438, 0.0525, 0.4847], ["Si", 0.866, 0.8282, 0.6022], ["O", 0.23, 0.2659, 0.4816], ["Si", 0.3607, 0.1379, 0.9243], ["O", 0.8606, 0.8808, 0.9968], ["O", 0.2498, 0.1818, 0.9542], ["O", 0.6522, 0.697, 0.6833], ["O", 0.0001, 0.7503, 0.5158], ["Nb", 0.4904, 0.5093, 0.5441], ["O", 0.4409, 0.1174, 0.8203], ["O", 0.4265, 0.8753, 0.4478], ["O", 0.9632, 0.1031, 0.8369], ["O", 0.579, 0.9417, 0.7291], ["O", 0.3491, 0.2201, 0.8834], ["O", 0.5727, 0.0248, 0.8891], ["O", 0.4615, 0.4774, 0.4826], ["O", 0.1516, 0.9753, 0.9718], ["O", 0.9169, 0.8581, 0.7182], ["O", 0.2672, 0.7229, 0.6316], ["O", 0.9196, 0.9474, 0.4789], ["O", 0.3174, 0.0053, 0.7534], ["O", 0.6281, 0.6212, 0.454], ["O", 0.0046, 0.0509, 0.6888], ["O", 0.6912, 0.2666, 0.9592], ["O", 0.1668, 0.387, 0.9227], ["Si", 0.265, 0.7722, 0.6783], ["O", 0.7133, 0.4849, 0.9407], ["O", 0.1228, 0.1582, 0.6235], ["Si", 0.374, 0.5442, 0.7195], ["O", 0.2271, 0.1297, 0.6944], ["O", 0.606, 0.0759, 0.4518], ["O", 0.3369, 0.3307, 0.8116], ["O", 0.0814, 0.5992, 0.9052], ["O", 0.6548, 0.7674, 0.7753], ["O", 0.1098, 0.339, 0.5715], ["O", 0.2552, 0.9213, 0.8286], ["Nb", 0.0541, 0.7937, 0.7447], ["O", 0.7603, 0.0275, 0.7015], ["Si", 0.3755, 0.8524, 0.9133], ["O", 0.4855, 0.8214, 0.9434], ["O", 0.3211, 0.5628, 0.9093], ["Si", 0.132, 0.2576, 0.9407], ["O", 0.9671, 0.3356, 0.855], ["O", 0.6179, 0.6648, 0.9751], ["O", 0.7132, 0.025, 0.9559], ["Si", 0.3368, 0.0347, 0.7035], ["O", 0.9273, 0.4783, 0.6989], ["O", 0.2456, 0.8025, 0.9288], ["Nb", 0.9354, 0.6752, 0.8864], ["O", 0.3793, 0.084, 0.4958], ["O", 0.8348, 0.1775, 0.9005], ["O", 0.4005, 0.7654, 0.8728], ["O", 0.8496, 0.8922, 0.5564], ["O", 0.7212, 0.2473, 0.5031], ["O", 0.9626, 0.7992, 0.8561], ["O", 0.4697, 0.6664, 0.5394], ["Si", 0.8878, 0.8402, 0.5111], ["Si", 0.9193, 0.3641, 0.6677], ["Si", 0.0965, 0.1523, 0.6737], ["Si", 0.6238, 0.7748, 0.6381], ["O", 0.9924, 0.6416, 0.757], ["O", 0.447, 0.841, 0.7884], ["O", 0.2197, 0.7892, 0.7648], ["O", 0.1529, 0.4715, 0.8261], ["O", 0.7738, 0.6828, 0.9084], ["O", 0.9872, 0.7491, 0.598], ["O", 0.7764, 0.5497, 0.7532], ["O", 0.0249, 0.2762, 0.6839], ["O", 0.3177, 0.4606, 0.5384], ["O", 0.2859, 0.6677, 0.4752], ["Si", 0.1901, 0.5298, 0.9261], ["O", 0.2009, 0.7044, 0.5553], ["O", 0.6507, 0.4484, 0.5393], ["O", 0.6452, 0.1255, 0.6484], ["O", 0.4659, 0.0828, 0.6897], ["O", 0.5482, 0.3316, 0.6491], ["Nb", 0.2661, 0.504, 0.4854], ["Si", 0.328, 0.201, 0.8331], ["Si", 0.5764, 0.8941, 0.7752], ["O", 0.6402, 0.2023, 0.8572], ["Si", 0.4159, 0.6209, 0.8766], ["Si", 0.5678, 0.0825, 0.8416], ["O", 0.2898, 0.5008, 0.7579]]}, "definitions": "The barrier for holes is the channel's valence edge less the insulator's, and that for electrons is the insulator's conduction edge less the channel's. By our own rule, the glass's valence edge passes over one filled level for every 20 anions, which in oxides usually puts it 0.2 to 0.7 eV under the highest, and with nitrogen can put it further. Its conduction edge passes over up to as many empty levels that are spread over fewer than ten atoms.", "run_times": ["r²SCAN and HSE06 on the channel's crystal in our DFT code (8 atoms): 227 s on 16 vCPUs (AMD EPYC).", "melt, quench and vibrations of the glass with PET-MAD, 6 runs (124 atoms): 2,899 to 3,081 s each on 4 vCPUs (AMD EPYC).", "r²SCAN relaxation of the glass in our DFT code, 6 runs (124 atoms): 140 to 520 s each on 16 vCPUs (AMD EPYC, Intel Xeon).", "levels of the glass in our DFT code, once with HSE06 and twice with dielectric-dependent PBE0, 6 runs (124 atoms): 265 to 949 s each on 16 vCPUs (AMD EPYC, Intel Xeon).", "melt and quench of the insulator on the channel with PET-MAD, 10 runs (228 atoms): 927 to 2,066 s each on 16 vCPUs (AMD EPYC).", "r²SCAN relaxation of the stack in our DFT code, 10 runs (228 atoms): 238 to 492 s each on 16 vCPUs (Intel Xeon)."]}